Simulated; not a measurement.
{"formula": "Lu3NiGa5", "space_group": "P-62m", "property": "optical response and colour of a metal", "method": {"name": "r²SCAN", "program": "dft", "known_error": "In our tests on 21 metals, its reflectance near 633 nm missed the measured one by 4 percentage points in the median, but by 19 to 28 in copper, TiN and AuAl₂, and in an earlier test by 38 in VN."}, "notes": ["The spectrum is that of independent particles, without local fields or spin–orbit coupling. The free electrons' damping isn't calculated, but taken as 0.1 eV. The transitions between bands are smeared by 0.1 eV, and their lifetimes, which would smooth peaks and dips, are left out.", "A reflectance is a flat surface's at normal incidence, and the colour is that of its mirror reflection in daylight. They and ε are means over polarisations. The film is free-standing and has that mean ε, and the sunlight is AM1.5G. The sphere is far smaller than the wavelength, and a value for a range is a mean over photon energy. The dip is the lowest clear local minimum from 390 to 750 nm, and its place is only rough.", "The lowest plasmon is taken as the first energy at which ε₁ rises through zero with an ε₂ under 2, or under 5 if that zero is sharp. The strongest peak of energy loss can lie far higher. Over 8 eV ε₁ often grazes zero, so the plasmon can be many eV wide, and another zero could have counted. Its energy hasn't been tested against measurement."], "structure": {"cell": {"a": 6.722, "c": 4.126}, "sites": [["Lu", "3f", 0.408, 0, 0], ["Ni", "1a", 0, 0, 0], ["Ga", "2d", "1/3", "2/3", 0.5], ["Ga", "3g", 0.764, 0, 0.5]], "relaxed_in": "r²SCAN", "starting_structure": "a calculated one from the Materials Project"}, "values": {"unscreened_plasma_energy_of_free_electrons_eV": 3.03, "polarisation_of_plasmon_and_onset": "none, as they are those of the mean ε", "lowest_plasmon_eV": 15.03, "interband_onset_eV": null, "reflectance_percent": {"450 nm": 52, "550 nm": 56, "633 nm": 56, "650 nm": 57}, "permittivity_at_633_nm": {"ε1": 4.1, "ε2": 26}, "dip_in_reflectance": {"wavelength_nm": 480, "reflectance_percent": 49}, "interband_ε2": {"0.5 eV": 33, "0.75 eV": 29, "1 eV": 26, "1.25 eV": 22, "1.5 eV": 25, "2 eV": 26, "3 eV": 20, "5 eV": 8.5}, "colour_CIELAB": {"L*": 79, "a*": 3, "b*": 4, "C*": 5}, "sunlight_absorbed_by_an_opaque_piece_percent": 45, "daylight_through_a_10_nm_film_percent": 20, "width_of_hyperbolic_range_eV": 0.0, "absorption_of_a_small_sphere_in_water_um2_per_um3": {"400 to 700 nm": 12, "700 to 1350 nm": 3.8}, "mean_interband_ε2_from_800_to_2500_nm": 26}, "ground_state": {"method": "r²SCAN", "program": "dft", "energy_above_hull_meV_per_atom": 0, "magnetic_order": "none"}, "notes_on_the_results": {"notes": ["The free electrons' plasma energy is 3.03 eV (3.0 across c and 3.1 along c). The mean ε₁ first rises through zero at 0.59 eV, but with an ε₂ of 35 that is too damped to count as a plasmon. The lowest zero that is sharp, or has little loss, is the plasmon at 15.03 eV.", "Up to 8 eV, the mean ε₂ of the transitions between bands has local peaks of 36 at 1.7 eV and 22 at 2.8 eV. It is already over 1 at 0.3 eV, the lowest energy that is looked at, so no onset is given. A clear window, in which it stays under 1 just above the plasmon, is looked for only where the plasmon lies under 5 eV.", "At 633 nm, by axis, ε is 6.9 + 28i across c and −1.7 + 22i along c.", "The absorption of a small sphere of it in water has no strong, clear peak between 0.5 and 5 eV, but rises to 62 μm² per μm³ by 5 eV. The sphere's plasmon needs ε₁ near −3.5 and a small ε₂.", "From 3.75 eV to 4.47 eV, ε₁ is negative for one polarisation and positive for another, and that is the widest of several such stretches. But to count as hyperbolic it has to be larger in size than ε₂ in both, and no such range is 0.05 eV wide. Within that stretch it comes nearest at 4.04 eV, where ε is −6.8 + 13i across c and 3.6 + 12i along c."]}, "run_times": {"this_property": ["r²SCAN single point with independent-particle optics (9 atoms, 539 k-points, 68 empty bands): 75 min on 4 vCPUs (AMD EPYC)."]}}